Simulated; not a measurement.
{"formula": "Cs3Ag2Br6", "space_group": "I4/mmm", "property": "optical response and colour of a metal", "method": {"name": "r²SCAN+rVV10", "program": "dft", "known_error": "In our tests on 21 metals, its reflectance near 633 nm missed the measured one by 4 percentage points in the median, but by 19 to 28 in copper, TiN and AuAl₂, and in an earlier test by 38 in VN."}, "notes": ["The spectrum is that of independent particles, without local fields or spin–orbit coupling. The free electrons' damping isn't calculated, but taken as 0.1 eV. The transitions between bands are smeared by 0.1 eV, and their lifetimes, which would smooth peaks and dips, are left out.", "A reflectance is a flat surface's at normal incidence, and the colour is that of its mirror reflection in daylight. They and ε are means over polarisations. The film is free-standing and has that mean ε, and the sunlight is AM1.5G. The sphere is far smaller than the wavelength, and a value for a range is a mean over photon energy. The dip is the lowest clear local minimum from 390 to 750 nm, and its place is only rough.", "The lowest plasmon is taken as the first energy at which ε₁ rises through zero with an ε₂ under 2, or under 5 if that zero is sharp. The strongest peak of energy loss can lie far higher."], "caution": "The crystal's structure or ground state is in some doubt; see the notes after the results.", "structure": {"cell": {"a": 5.261, "c": 28.997}, "sites": [["Cs", "2a", 0, 0, 0], ["Cs", "4e", 0, 0, 0.1801], ["Ag", "4e", 0, 0, 0.3976], ["Br", "4e", 0, 0, 0.3031], ["Br", "8g", 0, 0.5, 0.0853]], "relaxed_in": "r²SCAN+rVV10", "starting_structure": "a calculated one from the Alexandria database"}, "values": {"unscreened_plasma_energy_of_free_electrons_eV": 1.91, "least_unscreened_plasma_energy_over_polarisations_eV": 0.02, "polarisation_of_plasmon_and_onset": "across c", "lowest_plasmon_eV": 1.08, "interband_onset_eV": 1.06, "width_of_clear_window_above_plasmon_eV": 0.0, "reflectance_percent": {"450 nm": 6, "550 nm": 7, "633 nm": 8, "650 nm": 8}, "permittivity_at_633_nm": {"ε1": 2.5, "ε2": 0.93}, "dip_in_reflectance": {"wavelength_nm": 500, "reflectance_percent": 4}, "interband_ε2": {"0.5 eV": 0.32, "0.75 eV": 0.41, "1 eV": 0.63, "1.25 eV": 1.3, "1.5 eV": 0.65, "2 eV": 0.9, "3 eV": 0.01, "5 eV": 1.0}, "colour_CIELAB": {"L*": 32, "a*": 5, "b*": 4, "C*": 7}, "sunlight_absorbed_by_an_opaque_piece_percent": 85, "daylight_through_a_10_nm_film_percent": 91, "width_of_hyperbolic_range_eV": 0.66, "absorption_of_a_small_sphere_in_water_um2_per_um3": {"400 to 700 nm": 3.5, "700 to 1350 nm": 7.7}, "mean_interband_ε2_from_800_to_2500_nm": 0.73}, "ground_state": {"method": "r²SCAN+rVV10", "program": "dft", "energy_above_hull_meV_per_atom": 16, "magnetic_order": "none"}, "notes_on_the_results": {"notes": ["The free electrons' plasma energy is 1.91 eV (2.3 across c and 0.0 along c). The plasmon is given for light polarised across c, where the crystal conducts best. With the transitions between bands, the lowest plasmon lies at 1.08 eV, where that polarisation's ε₁ rises through zero and ε₂, with the free electrons' part, is 1.5. By axis, the lowest plasmons are: 1.08 eV across c and none under 8 eV along c.", "Up to 8 eV, the mean ε₂ of the transitions between bands has local peaks of 1.3 at 1.3 eV, 1.0 at 2.1 eV, 1.2 at 4.5 eV and 1.5 at 5.1 eV. For light polarised across c, the ε₂ of the transitions between bands first reaches 1 at 1.06 eV. It is over 1 at the plasmon, so no clear window, in which it would stay under 1, opens there.", "Between 0.5 and 5 eV, a small sphere of it in water absorbs with its most prominent peak at 0.83 eV, where its cross-section for each volume is 40 μm² per μm³ and ε is −3.4 + 1.5i for the polarisation that absorbs most. The sphere's plasmon needs ε₁ near −3.5 and a small ε₂.", "From 0.3 eV, the lowest energy that is looked at, to 0.96 eV the crystal is hyperbolic: ε₁ is negative for one polarisation and positive for another, and in both larger in size than ε₂. The loss matters least at 0.47 eV, where ε is −19 + 5.4i across c and 3.4 + 0.01i along c. Its upper end is set by the negative ε₁, and just beyond it ε is −1.2 + 1.3i across c.", "The remaining notes are on the crystal's structure and ground state.", "By the formula's charges, there are holes on its Ag or its anions, which r²SCAN+rVV10 may spread too far. So the real crystal may have moments or a gap, as most other salts with such holes do in our calculations."]}, "run_times": {"this_property": ["r²SCAN+rVV10 single point with independent-particle optics (11 atoms, 144 k-points, 160 bands, k·p interpolation between the k-points): 95 s on 4 vCPUs (Intel Xeon)."]}}